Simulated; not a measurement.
{"formula": "As2Se2S", "space_group": "R-3m", "property": "spin–orbit splittings at the band edges", "method": {"name": "r²SCAN with spin–orbit coupling", "program": "dft", "known_error": "In our tests on 11 semiconductors with no atom heavier than tellurium, r²SCAN's split-off energies were typically 5% under the measured ones (in Carrier and Wei, arXiv:cond-mat/0403409), while its gaps are usually too narrow, and its spin splittings have had only one test against measurement (Sakano et al., arXiv:1205.3005)."}, "notes": ["The bands, and so the gap, were made self-consistent with spin–orbit coupling, with no atom moved.", "The crystal has an inversion, which with time reversal keeps every level twofold, so no band's spins are split."], "caution": "The crystal's structure or ground state is in some doubt; see the notes after the results.", "values": {"r²SCAN_gap_without_the_coupling_eV": 0.63, "r²SCAN_gap_with_the_coupling_eV": 0.56, "valence_top_at": "Γ", "conduction_bottom_at": "Γ", "valence_spin_splitting_meV": 0, "valence_spin_splitting_coefficient_α_eV_Å": 0, "conduction_spin_splitting_meV": 0, "conduction_spin_splitting_coefficient_α_eV_Å": 0}, "measured": ["Measured on As40S20Se40 (amorphous): optical gap 1.94 eV."], "structure": {"cell": {"a": 3.718, "c": 27.741}, "sites": [["As", "6c", 0, 0, 0.3924], ["Se", "6c", 0, 0, 0.2212], ["S", "3a", 0, 0, 0]], "relaxed_in": "r²SCAN+rVV10", "starting_structure": "a calculated one from the Alexandria database"}, "ground_state": {"method": "r²SCAN+rVV10", "program": "dft", "energy_above_hull_meV_per_atom": 44, "magnetic_order": "none"}, "notes_on_the_results": {"notes": ["Without the coupling, neither edge is a threefold level that lies clear of the other bands, so no split-off energy is given.", "The remaining notes are on the crystal's structure and ground state.", "The crystal lies 44 meV per atom above another structure of this formula, one from our own calculations in space group P1.", "At its size, the gap in r²SCAN+rVV10 is typically 20 to 40% too narrow, by our tests, and can be under half the real one."]}, "run_times": {"this_property": ["r²SCAN single point, 2 runs (5 atoms): 5 s (100 k-points) and 8 s (432 k-points) on 4 vCPUs (AMD EPYC).", "r²SCAN single point with band energies, 3 runs (5 atoms, 338 k-points): from 10 s (bands at 38 k-points) to 18 s (bands at 126 k-points) on 4 vCPUs, summing to 40 s.", "r²SCAN+SOC single point with band energies (5 atoms, 147 k-points, with a search for the band edges): 42 s on 16 vCPUs (Intel Xeon).", "Together these used 15 vCPU-minutes."]}}